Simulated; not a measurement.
{"material": "amorphous Si₁₅Te₅₀S₃₅", "nominal_atomic_percent": {"S": 35.0, "Si": 15.0, "Te": 50.0}, "how_its_cells_were_made": "A learned potential (a NEP) cooled 6 melts of about 100 atoms (starting temperature 1200 K) at 0.7 K/ps, under 0.3 GPa, and another, PET-MAD, annealed them. VASP, in r²SCAN+rVV10 without spin, then relaxed each glass's atoms and volume at 0 K. The melts were cooled under a load, which was chosen to bring six trial glasses near their measured densities. So fast a quench leaves more disorder than a real glass has, and the composition may really crystallise or unmix.", "caution": "Some of these results are doubtful; see the notes after them.", "cells": 5, "density": {"method": "The volume that VASP's r²SCAN+rVV10 gave after the learned potential's quench.", "known_error": "It was about 4% under the measured density in 32 chalcogenide glasses and films.", "g_per_cm3": 4.11}, "thermal_conductivity": {"method": "Calculated by the harmonic theory of Allen and Feldman, in r²SCAN+rVV10 without spin, by our plane-wave PAW DFT code. That relaxed each cell's atoms again at its volume, to 0.003 eV/Å, and found its force constants by perturbation theory, at 300 eV and Γ. They were interpolated to 4×4×4 wavevectors. The long-ranged forces of the Born charges are left out in every cell, and the levels there are smeared by 0.05 eV. A mode's diffusivity sums its couplings to the others by the heat flux, and we gave that sum's delta function a Gaussian's standard deviation of 0.44 to 0.45 meV, which is four spacings of the lower half of the modes. The modes have Bose–Einstein statistics, and the structure is frozen at every temperature. Anharmonicity, the long free paths of sound waves, any electrons' heat and a film's interfaces are left out.", "known_error": "It usually reads low, and it failed its check on changes. For about 35 chalcogenide glasses and films at room temperature, it gave a median of about 0.75 of the measured value, and 0.6 to 1.15 for eight in ten. Most bulk selenides read about 0.7, as did Ge₂Sb₂Te₅, the best-measured film, while one laboratory's films and two Te-rich glasses mostly read high. It followed the changes among bulk Ge–Ga–Se glasses, but among like tellurides it did worse than assuming none. Other temperatures are unchecked, and many such glasses soften or crystallise below 600 K.", "numerical_tests": "In tests on about ten chalcogenide cells, another k-point moved the value at 300 K by up to 4%, and the recommended 500 eV by about 1% at most. Leaving out the Born charges' forces lowered it by 2 to 6%. VASP's force constants, with our own sum, gave 7% more in one cell. Twice the atoms moved GeSe₂'s by −1 ± 3%.", "cautions": ["Some of these results are doubtful; see the notes after them."], "at_300_k_w_per_m_k": 0.138, "its_standard_error_over_the_cells": 0.008, "by_cell_at_300_k_w_per_m_k": {"1": 0.127, "2": 0.133, "3": 0.132, "4": 0.129, "5": 0.168}, "thermal_diffusivity_at_300_k_mm2_per_s": 0.118, "by_temperature_w_per_m_k": {"100 K": 0.12, "150 K": 0.129, "200 K": 0.133, "250 K": 0.136, "300 K": 0.138, "400 K": 0.14, "500 K": 0.141, "600 K": 0.141}, "notes_on_the_results": {"cautions": ["In cells 3 and 4, some interpolated modes away from Γ are imaginary, and are left out.", "In cells 1 and 5, halving or doubling the Gaussian changes the value at 300 K by 11 to 16%.", "Cell 1: It had an imaginary mode of 13.6 cm⁻¹ at Γ, and was pushed along that and relaxed again.", "Cell 1: Its response to a field was very uneven, or off by over 10% by the program's estimate, so it was run again without the field."]}}, "minimum_thermal_conductivity": {"method": "Cahill and Pohl's formula, for comparison, with the speeds of sound from Voigt's averages of VASP's r²SCAN+rVV10 elastic constants. For those a learned potential proposed how the ions follow a strain.", "known_error": "It reads high. For about 35 chalcogenides, the value at 300 K was a median 1.3 times the measured one, and 1.1 to 2.1 for eight in ten. Such cells' Young's moduli average about 14% under the measured ones, so the speeds are probably a little low.", "longitudinal_and_transverse_speeds_km_per_s": [2.26, 1.25], "at_300_k_w_per_m_k": 0.26, "at_high_temperature_w_per_m_k": 0.26}, "thermodynamics": {"method": "Our harmonic sums over the same r²SCAN+rVV10 modes of our DFT code, at constant volume.", "known_error": "They weren't checked against measurements. They leave out anharmonicity, expansion, the glass transition and the configurational entropy.", "heat_capacity_j_per_g_k": {"100 K": 0.201, "150 K": 0.237, "200 K": 0.259, "250 K": 0.274, "300 K": 0.284, "400 K": 0.296, "500 K": 0.302, "600 K": 0.306}, "vibrational_entropy_at_300_k_j_per_k_and_mole_of_atoms": 39.5, "zero_point_energy_mev_per_atom": 34.7}, "vibrations": {"method": "Our sums over the same harmonic r²SCAN+rVV10 modes and Allen–Feldman diffusivities of our DFT code, with the cells pooled. A participation ratio is 1 where all atoms share a mode's energy equally.", "known_error": "They weren't checked against measurements. In four cells of various glasses, VASP's wavenumbers agreed within about 5 cm⁻¹ (root mean square). So small a cell describes the lowest band poorly, and overstates a localised mode's participation ratio.", "columns": ["per cent of the modes", "their mean diffusivity in mm²/s", "per cent of the conductivity at 300 K", "their mean participation ratio at Γ"], "by_wavenumber_per_cm": {"0 to 50": [18.8, 0.265, 46.6, 0.35], "50 to 100": [22.7, 0.144, 30.4, 0.32], "100 to 150": [14.4, 0.071, 9.3, 0.22], "150 to 200": [14.5, 0.048, 6.2, 0.17], "200 to 250": [5.0, 0.036, 1.5, 0.15], "250 to 300": [2.6, 0.084, 1.8, 0.08], "300 to 350": [2.5, 0.034, 0.7, 0.07], "350 to 400": [3.2, 0.012, 0.3, 0.1], "400 to 450": [5.2, 0.007, 0.3, 0.09], "450 to 500": [2.1, 0.086, 1.1, 0.1], "500 to 550": [3.0, 0.073, 1.2, 0.1], "550 to 600": [4.7, 0.026, 0.6, 0.11], "600 to 650": [1.5, 0.007, 0.0, 0.07]}}, "notes_on_the_results": {"caution": ["Some or all of this glass's cells have partly unmixed, into domains about as wide as a cell. So the values can depend on the cell's size, and needn't be a uniform glass's. "], "remarks": ["One melt gave no relaxation. The relaxation stalled."]}, "run_times": ["r²SCAN+rVV10 relaxation, perturbation theory with a field and Allen–Feldman sums in our DFT code (100 atoms): 2,018 s on 16 vCPUs (Intel Xeon).", "r²SCAN+rVV10 relaxation, perturbation theory and Allen–Feldman sums in our DFT code, 5 runs (100 atoms): 700 to 975 s each on 16 vCPUs (AMD EPYC)."]}